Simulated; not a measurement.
{"formula": "Y2NiPt4Al3", "space_group": "P-4m2", "property": "electric field gradients and quadrupole couplings", "method": {"name": "r²SCAN", "program": "our DFT code", "known_error": "These runs use's own PAW data, which differ from the ground state's."}, "notes": ["The gradients are for atoms at rest. Vzz is the tensor's principal value of largest size. A coupling is the size of eQVzz/h, for the isotope's tabulated quadrupole moment Q (Stone, IAEA, INDC(NDS)-0833, 2021). A site's number counts its element's sites in the structure's order.", "Spin–orbit coupling is left out, which can move the gradients at and beside Pt. In our tests it moved some heavy elements' by next to nothing, and Bi's in Bi₂Se₃ by over half.", "At Y, Ni, Al1 and Al2, a coarser mesh of k-points may change the gradient by up to a quarter, or by 0.04 × 10²¹ V/m² where it is small."], "caution": "Some of these results are doubtful; see the notes after them.", "values": {"sites": {"Y": {"Vzz_1e21_V_per_m2": 4.59, "asymmetry": 0.14}, "Ni": {"Vzz_1e21_V_per_m2": -2.89, "asymmetry": 0.0, "isotope": "61Ni", "quadrupole_coupling_size_MHz": 11.3, "highest_NQR_line_MHz": 5.65}, "Pt1": {"Vzz_1e21_V_per_m2": 3.25, "asymmetry": 0.0, "Vzz_axis": "along c"}, "Pt2": {"Vzz_1e21_V_per_m2": 4.12, "asymmetry": 0.0, "Vzz_axis": "along c"}, "Pt3": {"Vzz_1e21_V_per_m2": -11.6, "asymmetry": 0.4, "Vzz_axis": "along c (towards a neighbouring Al)"}, "Al1": {"Vzz_1e21_V_per_m2": -1.11, "asymmetry": 0.0, "isotope": "27Al", "quadrupole_coupling_size_MHz": 3.95, "highest_NQR_line_MHz": 1.19}, "Al2": {"Vzz_1e21_V_per_m2": -1.96, "asymmetry": 0.0, "isotope": "27Al", "quadrupole_coupling_size_MHz": 6.94, "highest_NQR_line_MHz": 2.08}}}, "structure": {"cell": {"a": 4.051, "c": 10.81}, "sites": [["Y", "2g", 0, 0.5, 0.2401], ["Ni", "1a", 0, 0, 0], ["Pt", "1c", 0.5, 0.5, 0.5], ["Pt", "1d", 0, 0, 0.5], ["Pt", "2g", 0, 0.5, 0.8587], ["Al", "1b", 0.5, 0.5, 0], ["Al", "2g", 0, 0.5, 0.6328]], "relaxed_in": "r²SCAN", "starting_structure": "a calculated one from the Alexandria database"}, "ground_state": {"method": "r²SCAN", "program": "our DFT code", "energy_above_hull_meV_per_atom": 88, "magnetic_order": "none"}, "notes_on_the_results": {"notes": ["At Pt1, a coarser mesh of k-points changes the gradient by 18%.", "At Pt2, a coarser mesh of k-points changes the gradient by 15%.", "By Löwdin's projections in our DFT code, Pt1's d orbitals hold 9.01 electrons, and dxy + dx²−y² − (dxz + dyz)/2 − dz² is −0.06, with z along the axis of Vzz; Pt2's d orbitals hold 9.02 electrons, and dxy + dx²−y² − (dxz + dyz)/2 − dz² is −0.07, with z along the axis of Vzz; Pt3's d orbitals hold 9.06 electrons, and dxy + dx²−y² − (dxz + dyz)/2 − dz² is +0.04, with z along the axis of Vzz. These counts move charge from anions to cations, so they compare only between sites with like neighbours, and to about 0.03 electron. A positive imbalance makes Vzz more positive, but uneven p orbitals, which aren't counted, often outweigh it.", "The gradient at Pt1, Pt2 and Pt3 is what is left of large parts that cancel.", "The gradient at Ni is less sure than the known error says. In our repeats of gradients over 0.3 × 10²¹ V/m² that passed our other checks, our DFT code's and VASP's sizes differed by over a quarter at 17 of 48 sites of Ni, against 4% of the sites of most other elements.", "We haven't compared a gradient at Pt1, Pt2 and Pt3 with measurement, so the known error doesn't cover it."]}, "run_times": {"this_property": ["Our DFT code, r²SCAN single point with electric field gradients (10 atoms, 2,250 k-points): 94 s on 4 vCPUs (Intel Xeon).", "Our DFT code, r²SCAN single point with electric field gradients on a coarser k-mesh as a check (10 atoms, 968 k-points): 19 s on 4 vCPUs (AMD EPYC).", "Our DFT code, r²SCAN single point (10 atoms, 486 k-points): 66 s on 4 vCPUs (Intel Xeon).", "Together these used 12 vCPU-minutes."]}}